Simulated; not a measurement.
{"step": "Ti(CH3)Cp2* → TiCp2* + CH3*", "abbreviations": {"Cp": "cyclopentadienyl, C5H5"}, "face": "C49-TiSi₂(021)", "about": "Part of a network of reactions for the thermal atomic layer deposition of TiSi2 on itself. The slab was cut from the crystal at rev-vdW-DF2's lattice (a = 3.537, b = 13.585, c = 3.572 Å), and is 8.6 Å thick, with its lowest 56% of atoms held and Si outermost. In rev-vdW-DF2 it had the lowest surface energy, by only 0.1%, of 34 endings of 9 low-index faces that aren't polar, each in its smallest cell, at chemical potentials midway between those of the film's equilibria with its two neighbouring solids. In rev-vdW-DF2's tests of this slab with Cl, CO and an adatom, a finer k-mesh than the energies' moved an energy of adsorption by up to 0.010 eV (0.7%), a wider cell (where the site was the same) by 0.01 eV (0.8%), and more held layers by 0.04 eV (3.3%), where the percentages are of those energies' mean size. By rev-vdW-DF2's static energies this ending would take up more Si even at the film's Si-poor limit, so a lone fragment here binds to a face that would probably be partly covered. The solid TiSi2 of a cycle's reactions is the usual form, against which this one's static energy is -0.015 eV an atom in rev-vdW-DF2. The film is taken to be this form of the crystal, though it may grow in another, or be amorphous.", "method": "Plane-wave PAW DFT in our DFT code. rev-vdW-DF2 made the structures and vibrations, from starts that learned potentials proposed, and r²SCAN+rVV10, optB88-vdW and RPBE are single points on those structures. optB88-vdW is close kin to rev-vdW-DF2, so their agreement shows little, and RPBE has no dispersion, so it binds large fragments too weakly. A star marks what is adsorbed. Each fragment is alone in its cell on a clean face, where a film that grows is crowded and rough. Energies are electronic, with no zero-point energy unless they say so. The slab is Ti42Si84, with its lowest 70 atoms held, in a cell of 1.90 nm² by 27.5 Å, with a dipole correction. Its k-mesh is 2×2 shifted for structures and 2×2 shifted for energies, which are extrapolated from a Gaussian smearing of 0.2 eV. Each energy had a search for lower electronic states. rev-vdW-DF2's also tested for a magnet, and the other methods have spin only where it found one. Wavenumbers are with the slab held still, so by the reduced mass the stretch of a bond to one of its atoms is too low, by up to about half where that atom is much the lighter. Reactants and products are each at their lowest found, and apart, from runs that aren't among those timed here. Atoms count as bonded within 1.22 times the sum of their covalent radii plus 0.1 Å, and hollows of different stacking aren't told apart.", "search": "The learned potential PET-MAD began 18 scans and 40 guesses with the bonds half made, and refined the lowest, which it also tried at 24 other places. Another learned potential climbed from 32 copies of the lowest tops. DFT tried 1 of the lowest paths, and a lower one may exist. Moves between sites and conformers are taken to be faster than the step. One calculator jumped between all these structures, which is the likely cause of any warning on its trajectory's energy.", "known_errors": ["Against 15 barriers of small molecules on Ru, Rh, Ir and NiAl, derived from measurements (three are those of functionals that match molecular beams, one of them RPBE), the mean absolute error was 0.41 eV (46% of the mean size) in rev-vdW-DF2, 0.50 (55%) in r²SCAN+rVV10, 0.35 (39%) in optB88-vdW and 0.16 (18%) in RPBE. On average rev-vdW-DF2 put the 7 from the gas 0.56 eV (77%) too low, the 5 splittings on the surface 0.29 eV (31%) too low and the 3 recombinations 0.28 eV (22%) too high. In rev-vdW-DF2, 29 differences between them of over 0.2 eV (0.87 on average) were 58% off, and 86% had the right sign. So rev-vdW-DF2 missed our pass mark (0.2 eV and 25%, with differences under 50% off and 85% right in sign). RPBE met it. Trends between faces are barely tested. No measured case had a halogen, a precursor or a large ligand, or was on Mo or a silicide.", "In all 26 whole reactions that were checked against tabulated enthalpies (of metal halides, carbonyls and RuO₄), all four methods put the way from the gaseous precursor to the film too far uphill, by a mean 1.6 to 1.9 eV a molecule (47% to 57% of the mean size). Their spread doesn't show this error, and how it's shared among the steps is unknown.", "A random 162 steps were searched again on PET-MAD alone, about three times as hard and from another seed. In rev-vdW-DF2 its top was over 0.1 eV lower (about 14% of a typical barrier) in 24, and that much higher in 11. Only 10 of the lower ones were converged saddles that lead to the products, and those were at most 0.5 eV lower.", "As a test of the program alone, VASP made r²SCAN+rVV10 single points on the same structures for 1099 steps of smaller fragments without spin. Its barriers differed from our DFT code's by a mean 0.004 eV (0.6% of their mean size), and by at most 0.03."], "outcome": "On the lowest proposed path DFT found no saddle, and its start relaxed straight to the products. The top is no stationary point: DFT relaxed it with its reacting coordinates held where PET-MAD's path was highest, and with springs on any other bond within the adsorbate that was about to part.", "reaction_energy_eV": {"rev-vdW-DF2": -1.31, "r²SCAN+rVV10": -1.25, "optB88-vdW": -1.26, "RPBE": -0.68, "range": "0.63 eV, 56% of their mean size (0.06 eV without RPBE)", "signs": "agree"}, "in_rev-vdW-DF2": {"apart": {"Ti(CH3)Cp2*": "C to 1 Si and 1 Ti; H to 1 Ti", "TiCp2*": "Ti to 2 Si; C to 1 Ti; H to 1 Ti", "CH3*": "C to 1 Si; H to 1 Ti"}, "along_the_path": {"top": {"eV_against_the_top_on_the_structures_mesh": 0.0, "parting_Ti1–C2_Å": 2.83, "bonded": "Ti to 1 Si; C to 1 Si"}, "after": {"eV_against_the_top_on_the_structures_mesh": -0.28, "parting_Ti1–C2_Å": 4.5, "bonded": "Ti to 1 Si; C to 1 Si"}}, "at_the_top": {"bonds_to_the_slab_Å": {"Ti1–Si(s)": [3.12], "C2–Si(s)": [1.93]}, "own_bonds_Å": {"Ti1–C6": 2.37, "Ti1–C8": 2.39, "C6–C8": 1.41, "Ti1–C10": 2.38, "C8–C10": 1.43, "Ti1–C12": 2.34, "C10–C12": 1.41, "Ti1–C14": 2.32, "C6–C14": 1.42, "C12–C14": 1.42, "Ti1–C16": 2.38, "Ti1–C18": 2.33, "C16–C18": 1.42, "Ti1–C20": 2.34, "C18–C20": 1.42, "Ti1–C22": 2.36, "C20–C22": 1.42, "Ti1–C24": 2.4, "C16–C24": 1.42, "C22–C24": 1.42}, "bader_charge_e": -0.16, "bader_charges_e": {"Ti1": 1.47, "C2": -0.72, "C6": -0.15, "C8": -0.12, "C10": -0.13, "C12": -0.15, "C14": -0.18, "C16": -0.15, "C18": -0.16, "C20": -0.12, "C22": -0.15, "C24": -0.14}, "work_function_eV": {"clean": 4.95, "with_it": 3.88}, "moment_of_the_cell_μB": 0.94, "largest_move_of_a_slab_atom_Å": 0.22, "wavenumbers_cm-1": "37 51 57 67 82 89 101 112 151 165 194 211 267 275 286 343 363 415 511 590 590 594 596 685 772 772 776 790 796 810 818 827 828 831 835 875 895 899 905 997 999 1005 1018 1040 1053 1057 1060 1125 1127 1134 1239 1248 1354 1358 1363 1371 1381 1405 1417 1420 1422 1434 2774 2953 2989 3100 3101 3118 3121 3127 3134 3138 3139 3150 3158", "structure_Å": "Ti1 0.00 0.00 2.84; C2 1.84 -1.53 1.32; H3 2.05 -2.57 1.61; H4 0.73 -1.42 1.26; H5 2.29 -0.88 2.09; C6 1.97 0.96 3.74; H7 2.90 0.40 3.85; C8 0.96 1.10 4.72; H9 0.97 0.65 5.71; C10 -0.06 1.95 4.20; H11 -0.97 2.24 4.70; C12 0.31 2.32 2.89; H13 -0.27 2.95 2.21; C14 1.56 1.70 2.60; H15 2.13 1.80 1.67; C16 -1.83 -1.48 2.56; H17 -2.33 -1.66 1.60; C18 -2.18 -0.47 3.49; H19 -2.96 0.28 3.35; C20 -1.36 -0.65 4.63; H21 -1.40 -0.06 5.54; C22 -0.46 -1.73 4.38; H23 0.30 -2.11 5.06; C24 -0.78 -2.26 3.10; H25 -0.29 -3.10 2.62; Si(s) -0.55 0.75 -0.14; Si(s) 2.48 -0.98 -0.41"}}, "notes": ["Whatever has over nine atoms other than H is in a wider cell than the rest. Each energy is taken against its own cell's clean slab.", "In rev-vdW-DF2, r²SCAN+rVV10, optB88-vdW the top lies below the reactants or the products, so the barrier is at least the rise to the higher of those."], "doubts": ["Some of these results are doubtful; see the notes after them."], "notes_on_the_results": {"doubts": ["TiCp2* moves an atom of the slab by 1.41 Å, so it doesn't simply lie on the face as that was cut."]}, "run_times": ["a search for a fragment's poses with the learned potential PET-MAD (151 atoms): 1,628 s on 16 vCPUs (AMD EPYC).", "a search for a step's saddles with the learned potential PET-MAD (151 atoms): 1,684 s on 16 vCPUs (Intel Xeon).", "rev-vdW-DF2 search for a saddle and its ends in our DFT code, with the learned potential PET-MAD choosing the steps, 2 runs (151 atoms): 861 to 7,058 s each on 16 vCPUs (AMD EPYC, Intel Xeon).", "rev-vdW-DF2 relaxation of a slab in our DFT code (126 atoms): 64 s on 16 vCPUs (AMD EPYC).", "rev-vdW-DF2 single point on a slab in our DFT code, with a search for lower electronic states, 3 runs (126 to 151 atoms): 142 to 496 s each on 16 vCPUs (AMD EPYC, Intel Xeon).", "r²SCAN+rVV10 single point on a slab in our DFT code, with a search for lower electronic states, 2 runs (126 to 151 atoms): 298 to 318 s each on 16 vCPUs (AMD EPYC, Intel Xeon).", "optB88-vdW single point on a slab in our DFT code, with a search for lower electronic states, 2 runs (126 to 151 atoms): 140 to 289 s each on 16 vCPUs (AMD EPYC, Intel Xeon).", "RPBE single point on a slab in our DFT code, with a search for lower electronic states, 2 runs (126 to 151 atoms): 38 to 314 s each on 16 vCPUs (AMD EPYC, Intel Xeon).", "searches for saddles and their ends with a learned potential, and not DFT (151 atoms): 29 s on one shared H100.", "rev-vdW-DF2 force constants of an adsorbate by finite differences in our DFT code, 5 runs (151 atoms): 1,563 to 4,825 s each on 16 vCPUs (AMD EPYC, Intel Xeon)."]}